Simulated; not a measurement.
{"material": "CuZn(110) on PdSi(011) (MnP structure)", "family": "metal films on silicides and a germanide", "design": {"metal": "CuZn(110)", "substrate": "PdSi(011)"}, "interface": "CuZn(110) on PdSi(011) (MnP structure)", "metal_structure": "caesium chloride", "model": "A clean film on a clean face, at 0 K. It is strained to a common cell with at least six of its atoms to a layer, and never to a smaller one or a multiple of that, even where the two lattices match, so it usually meets the face at many different sites. The work of adhesion is the work to part them, or twice the metal's surface energy if that is less. The contact angle follows from it by the Young–Dupré equation.", "method": "r²SCAN+rVV10 with PAW at 450 eV, in the DFT code. The learned potential PET-MAD searched for the face's reconstruction and the film's placing, and DFT relaxed the lowest that it found, with the ceramic's lower half held and the film's outer layers rigid. There is no dipole correction. Each material's crystal and surface energy, and an insulator's band edges, were calculated once beforehand, and aren't among this design's timed runs.", "check_against_measurements": {"summary": "No measurement of wetting was found for these crystals, so the values are unchecked. On insulating oxides and halides, the same method's changes were 0.73 J/m² off, against 0.84 for predicting none.", "properties": {}}, "warnings": ["The film is perfectly ordered, and none of its elements is let gather at a face. Its contact angle is only formal."], "work_of_adhesion_J_per_m2": 2.31, "work_to_part_J_per_m2": 2.31, "work_to_part_before_sides_relax_J_per_m2": 2.64, "work_to_part_by_PET_MAD_J_per_m2": 1.84, "given_back_as_sides_relax_J_per_m2": {"film": 0.26, "ceramic": 0.08}, "contact_angle_degrees": 65, "metal_surface_energy_J_per_m2": 1.61, "ceramic_surface_energy_mean_of_both_faces_J_per_m2": 1.44, "first_layer_above_highest_ceramic_atom_angstrom": 1.81, "first_layer_to_nearest_ceramic_atom": {"Cu–Si": {"least_angstrom": 2.22, "mean_angstrom": 2.59, "film_atoms": 10, "film_atoms_near_the_least": 6, "near_means_within_angstrom": 0.35}, "Cu–Pd": {"least_angstrom": 2.74, "mean_angstrom": 2.95, "film_atoms": 10, "film_atoms_near_the_least": 9, "near_means_within_angstrom": 0.35}, "Zn–Si": {"least_angstrom": 2.33, "mean_angstrom": 2.64, "film_atoms": 10, "film_atoms_near_the_least": 8, "near_means_within_angstrom": 0.35}, "Zn–Pd": {"least_angstrom": 2.7, "mean_angstrom": 2.91, "film_atoms": 10, "film_atoms_near_the_least": 8, "near_means_within_angstrom": 0.35}}, "in_the_top_angstrom_of_a_cell_of_the_bare_face": "2 Si and 2 Pd", "area_angstrom2": 117.5, "film_principal_strains": [0.0252, -0.0405], "angle_as_laid_between_film_shortest_in_plane_bond_and_face_shortest_repeat_degrees": 56.5, "k_mesh": [5, 1, 1], "crystals": ["PdSi is indexed in Pnma, with a = 5.577 Å, b = 3.423 Å, c = 6.132 Å, as DFT relaxed it. It started from the Crystallography Open Database's entry 1527349, which PET-MAD relaxed first.", "CuZn is indexed in Pm-3m, with a = 2.906 Å, as DFT relaxed it. It started from the Crystallography Open Database's entry 9008814, which PET-MAD relaxed first."], "structure_relaxed_by_PET_MAD": {"cell_angstrom": [[5.577, 0.0, 0.0], [0.0, 21.068, 0.0], [0.0, 0.0, 26.752]], "elements": ["Si", "Si", "Si", "Si", "Si", "Si", "Pd", "Pd", "Pd", "Pd", "Pd", "Pd", "Pd", "Pd", "Pd", "Pd", "Pd", "Pd", "Si", "Si", "Si", "Si", "Si", "Si", "Si", "Si", "Si", "Si", "Si", "Si", "Pd", "Pd", "Pd", "Pd", "Pd", "Pd", "Pd", "Pd", "Pd", "Pd", "Pd", "Pd", "Si", "Si", "Si", "Si", "Si", "Si", "Si", "Si", "Si", "Si", "Si", "Si", "Pd", "Pd", "Pd", "Pd", "Pd", "Pd", "Pd", "Pd", "Pd", "Pd", "Pd", "Pd", "Si", "Si", "Si", "Si", "Si", "Si", "Zn", "Zn", "Zn", "Zn", "Zn", "Zn", "Zn", "Zn", "Zn", "Zn", "Cu", "Cu", "Cu", "Cu", "Cu", "Cu", "Cu", "Cu", "Cu", "Cu", "Zn", "Zn", "Zn", "Zn", "Zn", "Zn", "Zn", "Zn", "Zn", "Zn", "Cu", "Cu", "Cu", "Cu", "Cu", "Cu", "Cu", "Cu", "Cu", "Cu", "Zn", "Zn", "Zn", "Zn", "Zn", "Zn", "Zn", "Zn", "Zn", "Zn", "Cu", "Cu", "Cu", "Cu", "Cu", "Cu", "Cu", "Cu", "Cu", "Cu", "Zn", "Zn", "Zn", "Zn", "Zn", "Zn", "Zn", "Zn", "Zn", "Zn", "Cu", "Cu", "Cu", "Cu", "Cu", "Cu", "Cu", "Cu", "Cu", "Cu"], "positions_angstrom": [[4.635, 6.199, 5.5], [4.635, 13.222, 5.5], [4.635, 20.245, 5.5], [3.731, 2.688, 5.5], [3.731, 9.711, 5.5], [3.731, 16.734, 5.5], [5.573, 1.294, 6.296], [5.573, 8.316, 6.296], [5.573, 15.339, 6.296], [2.793, 4.805, 6.297], [2.793, 11.828, 6.297], [2.793, 18.851, 6.297], [5.515, 4.104, 6.508], [5.515, 11.127, 6.508], [5.515, 18.15, 6.508], [2.851, 0.593, 6.507], [2.851, 7.616, 6.507], [2.851, 14.638, 6.507], [0.992, 6.2, 7.184], [0.992, 13.223, 7.184], [0.992, 20.246, 7.184], [1.798, 2.689, 7.184], [1.798, 9.712, 7.184], [1.798, 16.735, 7.184], [4.572, 0.63, 8.362], [4.572, 7.652, 8.362], [4.572, 14.675, 8.362], [3.793, 4.141, 8.362], [3.793, 11.164, 8.362], [3.793, 18.186, 8.362], [0.02, 2.733, 9.105], [0.02, 9.756, 9.105], [0.02, 16.779, 9.105], [2.768, 6.244, 9.105], [2.768, 13.267, 9.105], [2.768, 20.29, 9.105], [5.552, 5.622, 9.433], [5.569, 12.645, 9.456], [5.565, 19.67, 9.462], [2.808, 2.104, 9.48], [2.802, 9.138, 9.418], [2.808, 16.157, 9.482], [1.025, 0.686, 10.247], [0.985, 7.728, 10.165], [1.012, 14.738, 10.261], [1.771, 4.204, 10.178], [1.807, 11.224, 10.284], [1.794, 18.256, 10.255], [4.583, 2.223, 11.33], [4.556, 9.276, 11.32], [4.642, 16.29, 11.368], [3.715, 5.742, 11.314], [3.772, 12.775, 11.356], [3.746, 19.834, 11.359], [0.026, 4.362, 12.061], [0.034, 11.352, 12.088], [0.042, 18.421, 12.141], [2.754, 0.876, 12.32], [2.698, 7.85, 12.026], [2.806, 14.898, 12.201], [-0.032, 0.159, 12.338], [-0.064, 7.143, 12.25], [0.013, 14.172, 12.411], [2.795, 3.655, 12.268], [2.798, 10.619, 12.484], [2.854, 17.705, 12.396], [0.853, 2.32, 13.062], [0.819, 9.248, 13.086], [0.996, 16.336, 13.092], [1.779, 5.797, 13.065], [1.896, 12.779, 13.047], [1.84, 19.839, 13.064], [5.712, 20.41, 14.984], [5.616, 16.196, 15.224], [5.705, 12.084, 14.882], [5.654, 7.567, 14.977], [5.646, 24.892, 14.959], [8.64, 20.54, 15.063], [8.593, 16.252, 14.839], [8.604, 11.905, 15.045], [8.595, 7.824, 14.872], [8.607, 24.634, 14.992], [7.157, 22.586, 15.08], [7.12, 18.295, 14.842], [7.144, 14.196, 14.889], [7.158, 9.881, 15.134], [7.301, 5.688, 15.296], [4.526, 22.608, 14.69], [4.327, 18.351, 14.815], [4.245, 14.114, 14.895], [4.537, 9.876, 14.772], [4.024, 5.674, 13.996], [5.74, 22.359, 17.091], [5.761, 18.136, 17.031], [5.754, 13.968, 17.033], [5.729, 9.702, 17.117], [5.698, 5.55, 17.085], [8.591, 22.383, 17.06], [8.529, 18.162, 17.021], [8.516, 13.887, 17.062], [8.61, 9.759, 17.068], [8.653, 5.498, 17.198], [7.149, 20.272, 17.101], [7.204, 16.01, 17.104], [7.109, 11.773, 17.089], [7.183, 7.613, 17.039], [7.139, 24.523, 17.038], [4.38, 20.209, 17.128], [4.27, 16.008, 17.163], [4.417, 11.849, 17.082], [4.337, 7.641, 17.103], [4.396, 24.438, 17.111], [5.762, 20.529, 19.197], [5.762, 16.315, 19.197], [5.762, 12.102, 19.197], [5.762, 7.888, 19.197], [5.762, 24.742, 19.197], [8.55, 20.529, 19.197], [8.55, 16.315, 19.197], [8.55, 12.102, 19.197], [8.55, 7.888, 19.197], [8.55, 24.742, 19.197], [7.156, 22.636, 19.197], [7.156, 18.422, 19.197], [7.156, 14.208, 19.197], [7.156, 9.995, 19.197], [7.156, 5.781, 19.197], [4.368, 22.636, 19.197], [4.368, 18.422, 19.197], [4.368, 14.208, 19.197], [4.368, 9.995, 19.197], [4.368, 5.781, 19.197], [5.762, 22.636, 21.252], [5.762, 18.422, 21.252], [5.762, 14.208, 21.252], [5.762, 9.995, 21.252], [5.762, 5.781, 21.252], [8.55, 22.636, 21.252], [8.55, 18.422, 21.252], [8.55, 14.208, 21.252], [8.55, 9.995, 21.252], [8.55, 5.781, 21.252], [7.156, 20.529, 21.252], [7.156, 16.315, 21.252], [7.156, 12.102, 21.252], [7.156, 7.888, 21.252], [7.156, 24.742, 21.252], [4.368, 20.529, 21.252], [4.368, 16.315, 21.252], [4.368, 12.102, 21.252], [4.368, 7.888, 21.252], [4.368, 24.742, 21.252]]}, "structure_relaxed_by_DFT": {"cell_angstrom": [[5.577, 0.0, 0.0], [0.0, 21.068, 0.0], [0.0, 0.0, 26.752]], "elements": ["Si", "Si", "Si", "Si", "Si", "Si", "Pd", "Pd", "Pd", "Pd", "Pd", "Pd", "Pd", "Pd", "Pd", "Pd", "Pd", "Pd", "Si", "Si", "Si", "Si", "Si", "Si", "Si", "Si", "Si", "Si", "Si", "Si", "Pd", "Pd", "Pd", "Pd", "Pd", "Pd", "Pd", "Pd", "Pd", "Pd", "Pd", "Pd", "Si", "Si", "Si", "Si", "Si", "Si", "Si", "Si", "Si", "Si", "Si", "Si", "Pd", "Pd", "Pd", "Pd", "Pd", "Pd", "Pd", "Pd", "Pd", "Pd", "Pd", "Pd", "Si", "Si", "Si", "Si", "Si", "Si", "Zn", "Zn", "Zn", "Zn", "Zn", "Zn", "Zn", "Zn", "Zn", "Zn", "Cu", "Cu", "Cu", "Cu", "Cu", "Cu", "Cu", "Cu", "Cu", "Cu", "Zn", "Zn", "Zn", "Zn", "Zn", "Zn", "Zn", "Zn", "Zn", "Zn", "Cu", "Cu", "Cu", "Cu", "Cu", "Cu", "Cu", "Cu", "Cu", "Cu", "Zn", "Zn", "Zn", "Zn", "Zn", "Zn", "Zn", "Zn", "Zn", "Zn", "Cu", "Cu", "Cu", "Cu", "Cu", "Cu", "Cu", "Cu", "Cu", "Cu", "Zn", "Zn", "Zn", "Zn", "Zn", "Zn", "Zn", "Zn", "Zn", "Zn", "Cu", "Cu", "Cu", "Cu", "Cu", "Cu", "Cu", "Cu", "Cu", "Cu"], "positions_angstrom": [[4.635, 6.199, 5.5], [4.635, 13.222, 5.5], [4.635, 20.245, 5.5], [3.731, 2.688, 5.5], [3.731, 9.711, 5.5], [3.731, 16.734, 5.5], [5.573, 1.294, 6.296], [5.573, 8.316, 6.296], [5.573, 15.339, 6.296], [2.793, 4.805, 6.297], [2.793, 11.828, 6.297], [2.793, 18.851, 6.297], [5.515, 4.104, 6.508], [5.515, 11.127, 6.508], [5.515, 18.15, 6.508], [2.851, 0.593, 6.507], [2.851, 7.616, 6.507], [2.851, 14.638, 6.507], [0.992, 6.2, 7.184], [0.992, 13.223, 7.184], [0.992, 20.246, 7.184], [1.798, 2.689, 7.184], [1.798, 9.712, 7.184], [1.798, 16.735, 7.184], [4.572, 0.63, 8.362], [4.572, 7.652, 8.362], [4.572, 14.675, 8.362], [3.793, 4.141, 8.362], [3.793, 11.164, 8.362], [3.793, 18.186, 8.362], [0.02, 2.733, 9.105], [0.02, 9.756, 9.105], [0.02, 16.779, 9.105], [2.768, 6.244, 9.105], [2.768, 13.267, 9.105], [2.768, 20.29, 9.105], [5.551, 5.623, 9.42], [5.564, 12.651, 9.44], [5.564, 19.673, 9.444], [2.807, 2.108, 9.46], [2.801, 9.151, 9.419], [2.81, 16.157, 9.448], [1.027, 0.689, 10.25], [0.99, 7.721, 10.182], [1.022, 14.738, 10.266], [1.763, 4.205, 10.201], [1.79, 11.228, 10.283], [1.788, 18.252, 10.248], [4.584, 2.262, 11.334], [4.553, 9.308, 11.326], [4.624, 16.323, 11.376], [3.752, 5.779, 11.32], [3.794, 12.808, 11.364], [3.768, 19.853, 11.363], [0.033, 4.395, 12.117], [0.033, 11.389, 12.13], [0.047, 18.448, 12.168], [2.762, 0.9, 12.282], [2.705, 7.885, 12.04], [2.802, 14.92, 12.21], [-0.043, 0.196, 12.37], [-0.071, 7.189, 12.3], [0.006, 14.224, 12.44], [2.822, 3.696, 12.299], [2.816, 10.659, 12.484], [2.863, 17.754, 12.403], [0.885, 2.346, 13.048], [0.85, 9.284, 13.071], [1.006, 16.378, 13.087], [1.832, 5.842, 13.041], [1.889, 12.808, 13.046], [1.834, 19.88, 13.066], [5.708, 20.394, 14.979], [5.624, 16.175, 15.199], [5.717, 12.092, 14.903], [5.68, 7.65, 14.976], [5.659, 24.795, 14.993], [8.655, 20.492, 15.059], [8.587, 16.255, 14.851], [8.608, 11.928, 15.029], [8.608, 7.799, 14.888], [8.6, 24.619, 14.991], [7.175, 22.549, 15.032], [7.131, 18.293, 14.81], [7.165, 14.195, 14.887], [7.19, 9.88, 15.109], [7.257, 5.682, 15.253], [4.487, 22.566, 14.665], [4.354, 18.318, 14.755], [4.249, 14.127, 14.829], [4.508, 9.913, 14.694], [4.095, 5.659, 14.115], [5.743, 22.367, 17.043], [5.771, 18.142, 16.99], [5.75, 13.979, 17.003], [5.722, 9.719, 17.057], [5.695, 5.545, 17.058], [8.599, 22.376, 17.019], [8.539, 18.176, 16.977], [8.535, 13.9, 17.014], [8.625, 9.764, 17.042], [8.649, 5.511, 17.14], [7.146, 20.282, 17.059], [7.208, 16.016, 17.066], [7.118, 11.781, 17.05], [7.172, 7.625, 17.006], [7.144, 24.522, 17.02], [4.386, 20.209, 17.105], [4.279, 16.032, 17.132], [4.404, 11.862, 17.067], [4.345, 7.641, 17.078], [4.375, 24.431, 17.098], [5.765, 20.536, 19.144], [5.765, 16.323, 19.144], [5.765, 12.109, 19.144], [5.765, 7.895, 19.144], [5.765, 24.75, 19.144], [8.553, 20.536, 19.144], [8.553, 16.323, 19.144], [8.553, 12.109, 19.144], [8.553, 7.895, 19.144], [8.553, 24.75, 19.144], [7.159, 22.643, 19.144], [7.159, 18.43, 19.144], [7.159, 14.216, 19.144], [7.159, 10.002, 19.144], [7.159, 5.789, 19.144], [4.37, 22.643, 19.144], [4.37, 18.43, 19.144], [4.37, 14.216, 19.144], [4.37, 10.002, 19.144], [4.37, 5.789, 19.144], [5.765, 22.643, 21.199], [5.765, 18.43, 21.199], [5.765, 14.216, 21.199], [5.765, 10.002, 21.199], [5.765, 5.789, 21.199], [8.553, 22.643, 21.199], [8.553, 18.43, 21.199], [8.553, 14.216, 21.199], [8.553, 10.002, 21.199], [8.553, 5.789, 21.199], [7.159, 20.536, 21.199], [7.159, 16.323, 21.199], [7.159, 12.109, 21.199], [7.159, 7.895, 21.199], [7.159, 24.75, 21.199], [4.37, 20.536, 21.199], [4.37, 16.323, 21.199], [4.37, 12.109, 21.199], [4.37, 7.895, 21.199], [4.37, 24.75, 21.199]]}, "run_times": ["search of a film's placings with PET-MAD (152 atoms): 127 s on 16 vCPUs (AMD EPYC).", "r²SCAN+rVV10 relaxation of a slab, 5 runs (72 to 152 atoms): 57 to 1,045 s each on 16 vCPUs (AMD EPYC, Intel Xeon)."]}